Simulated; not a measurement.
{"formula": "CrSn3Se6", "space_group": "R3", "property": "plasma frequency and Fermi velocity", "method": {"name": "r²SCAN+rVV10", "program": "The DFT code and BoltzTraP2 26.3.1", "known_error": "In our tests on 28 metals, its plasma frequencies missed the measured ones by 13% in the median and were mostly too high, most of all in the magnets Fe and FeSn, at 1.7 and 2.6 times the measured."}, "notes": ["BoltzTraP2 interpolated the bands from 444 irreducible k-points. The sums over the Fermi surface are at 300 K, without spin–orbit coupling. The plasma frequency is Drude's, unscreened. All electrons are taken to have one mean free path λ, which isn't calculated. Correlations that make electrons heavier are left out.", "These are the figures of the magnetic order that is given, and can change much with that order.", "The remaining notes are on the crystal's structure and ground state.", "Without a U, r²SCAN+rVV10 can turn an insulating sulfide or selenide with moments into a metal, as r²SCAN did GaV₄S₈ in our tests, though most such metals had no gap in HSE06 either.", "r²SCAN+rVV10 can give a metal moments that are too large, or that the real one lacks, and can choose the wrong order."], "structure": {"cell": {"a": 6.834, "c": 18.906}, "sites": [["Cr", "3a", 0, 0, 0], ["Sn", "3a", 0, 0, 0.2023], ["Sn", "3a", 0, 0, 0.4791], ["Sn", "3a", 0, 0, 0.6781], ["Se", "9b", 0.0493, 0.3426, 0.5908], ["Se", "9b", 0.0557, 0.6889, 0.7507]], "relaxed_in": "r²SCAN+rVV10", "starting_structure": "a calculated one from the Alexandria database"}, "values": {"plasma_frequency_eV": 0.82, "rms_fermi_velocity_1e5_m_per_s": 1.42, "resistivity_times_mean_free_path_1e-16_ohm_m2": 116, "lowest_plasma_frequency_eV": 0.79, "highest_plasma_frequency_eV": 0.88, "resistivity_times_mean_free_path_along_best_axis_1e-16_ohm_m2": 112, "resistivity_times_mean_free_path_along_worst_axis_1e-16_ohm_m2": 118, "spin_polarisation_of_current_percent": -9}, "ground_state": {"method": "r²SCAN+rVV10", "program": "dft", "energy_above_hull_meV_per_atom": 105, "magnetic_order": "ferromagnetic"}, "notes_on_the_results": {"notes": ["The plasma frequency is 0.79 eV in the ab plane and 0.88 along c, with a root mean square of 0.82.", "The resistivity times λ is 118 × 10⁻¹⁶ Ω m² in the ab plane and 112 along c, with a harmonic mean of 116.", "The mean plasma frequency is 0.55 eV for the majority spin and 0.61 eV for the minority spin, which add in squares. In these sums the two spins have 0.22 and 0.11 states per eV and atom, with root-mean-square velocities of 1.17 and 1.83 × 10⁵ m/s. With one relaxation time, the current's spin polarisation is 9%, in favour of the minority spin."]}, "run_times": {"this_property": ["r²SCAN+rVV10 single point with band energies, 5 runs (10 atoms, 8×8×8 k-mesh, spin-polarised): from 36 s (bands at 56 k-points) to 89 s (bands at 320 k-points) on 16 vCPUs (AMD EPYC), summing to 5.3 min.", "BoltzTraP2, band interpolation and Boltzmann transport, 3 runs (10 atoms, 5 bands): from 3 s (56 irreducible k-points) to 3 s (444 irreducible k-points) on 4 vCPUs (AMD EPYC), summing to 9 s.", "Together these used 86 vCPU-minutes."]}}